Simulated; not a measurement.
{"formula": "Gd2SiO5", "space_group": "P2_1/c", "property": "surface energy and band edges", "of": {"face": "(1 0 0)", "termination": "O, with Gd at 0.16 Å, O at 0.33 Å and SiO at 0.94 Å beneath it as cut"}, "method": {"name": "r²SCAN on a slab", "program": "dft", "known_error": "Magnets with a gap are untested, and on ten faces of other crystals ionisation energies were on average 0.8 eV too low in r²SCAN and 0.4 eV off in HSE06, and up to 1.7 and 1.1 too low."}, "notes": ["The slab was started in the crystal's magnetic order, and no other was tried at the face.", "The band edges are the crystal's own, and leave out the face's states in the gap.", "The moments are sizes, for each element's outermost atoms, however deep those lie. Each is within a sphere whose radius is about 0.4 of its atom's shortest bond, so a change in that bond at the face changes the value by that alone.", "The cut breaks 25.2 Gd–O (2.42 to 2.78 Å) bonds per nm², for the two new faces together.", "The slab's atoms weren't shaken in DFT, so any distortion that orders the orbitals at the face may have been missed. In our tests with a U on six faces whose ions have a choice of orbitals, shaking lowered two surface energies, by 12 and 23%.", "The slab is bare and stoichiometric. A learned potential (PET-OMat, with Tb for Gd) chose its cut and starting positions, from which r²SCAN relaxed it, with its middle held. A reconstruction may have been missed.", "The remaining notes are on the crystal's structure and ground state.", "The gap in r²SCAN is typically 20 to 30% too narrow, by our tests.", "r²SCAN can choose the wrong magnetic order, or give one to a crystal that really has none."], "caution": "The crystal's structure or ground state is in some doubt; see the notes after the results.", "values": {"surface_energy_J_per_m2": 0.85, "ionisation_energy_eV": 6.09, "electron_affinity_eV": 1.33, "gap_at_face_eV": 4.25, "filled_surface_states_above_valence_top_eV": 0.51, "tensile_surface_stress_averaged_over_directions_N_per_m": 1.3, "outer_atoms_move_out_from_slab_middle_A": {"O": -0.17}, "moment_within_spheres_of_topmost_atoms_μB": {"Gd": 6.81}, "their_moment_within_spheres_in_the_crystal_μB": {"Gd": 6.87}}, "structure": {"cell": {"a": 9.137, "b": 7.047, "c": 6.748, "beta": 107.44}, "sites": [["Gd", "4e", 0.0257, 0.1246, 0.2338], ["Gd", "4e", 0.3858, 0.1464, 0.0831], ["Si", "4e", 0.2979, 0.5867, 0.039], ["O", "4e", 0.1152, 0.637, 0.9925], ["O", "4e", 0.1165, 0.1203, 0.9479], ["O", "4e", 0.2949, 0.0695, 0.356], ["O", "4e", 0.3666, 0.0427, 0.7452], ["O", "4e", 0.404, 0.7313, 0.5494]], "relaxed_in": "r²SCAN", "starting_structure": "a calculated one from the Materials Project", "slab": {"atoms": 96, "thickness_A": 26.2, "surface_cell": {"a": 6.75, "b": 7.05, "gamma": 90.0}}}, "ground_state": {"method": "r²SCAN", "program": "dft", "energy_above_hull_meV_per_atom": 0, "magnetic_order": "antiferromagnetic", "kind_of_order_is_decided_in_this_method": false}, "notes_on_the_results": {"notes": ["A calculation of the band edges in HSE06 failed.", "The remaining notes are on the crystal's structure and ground state.", "The magnetic order is undecided, since the lowest states are too close to rank with confidence.", "The gap depends on the order: in r²SCAN and on the same k-points, another state, with a net moment of 3.5 μB per formula unit, has a gap that is 0.08 eV narrower."]}, "run_times": {"this_property": ["The learned potential PET-OMat, first guess at the structure, which DFT may not use (32 atoms): 14 s on 4 vCPUs (AMD EPYC).", "The learned potential PET-OMat, screening and relaxations of candidate slabs, 4 runs: from 2.6 min (at most 96 atoms, 1 face) to 15 min (at most 96 atoms, 12 faces) on 16 vCPUs, summing to 28 min.", "r²SCAN relaxation in a fixed cell, 6 runs (spin-polarised, cell with vacuum): from 13 min (64 atoms, 9 k-points, 7 steps) to 39 min (96 atoms, 6 k-points, 8 steps) on 16 vCPUs, summing to 2.3 h.", "r²SCAN single point, 12 runs (spin-polarised): from 45 s (32 atoms, 36 k-points) to 10 min (96 atoms, 9 k-points, cell with vacuum) on 16 vCPUs, summing to 41 min.", "r²SCAN single point with band energies, 5 runs (spin-polarised): from 31 s (32 atoms, 3×3×3 k-mesh, bands at 1 k-point) to 35 min (96 atoms, 9 k-points, bands at 17 k-points, cell with vacuum) on 16 vCPUs, summing to 83 min.", "HSE06 single point with band energies (32 atoms, 18 k-points, bands at 1 k-point, spin-polarised): 6.3 min on 16 vCPUs (AMD EPYC).", "HSE06 single point, unfinished (64 atoms, 4 k-points, spin-polarised, cell with vacuum): 5.0 h on 16 vCPUs (AMD EPYC).", "HSE06 single point, 2 runs (64 atoms, 4 k-points, spin-polarised, cell with vacuum): 42 to 50 min each on 32 vCPUs (AMD EPYC).", "Together these used 208 vCPU-hours.", "These runs were for 3 cuts of its faces together."]}}